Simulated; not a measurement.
{"formula": "SrZn2Bi2", "space_group": "P-3m1", "property": "relaxed structure and formation energy", "method": {"name": "r²SCAN+rVV10", "program": "dft"}, "notes": ["A learned potential took the relaxation's first steps, and DFT finished it. No distortion of lower symmetry was looked for, except any that an order of spins or orbitals brings, so the crystal may be unstable against one.", "The hull is built from a list of measured and predicted phases of these elements, in the same method. Most of those were relaxed by a learned potential and then loosely by DFT, which in a few left the potential's cell as it was.", "Without spin–orbit coupling, which lowers free atoms of Tl, Pb, Bi and Po, the cohesive energy is too high.", "The states at the Fermi level are averaged over about 0.1 eV.", "The formation energy is relative to fcc Sr (ferromagnetic in r²SCAN+rVV10, unlike the real metal; the moments lower that metal by about 8 meV per Sr atom), hcp Zn and rhombohedral Bi.", "Our list of phases has no other structure of this formula, so none was compared."], "caution": "Some of these results are doubtful; see the notes after them.", "values": {"formation_energy_eV_per_atom": -0.404, "energy_above_hull_meV_per_atom": 57, "cohesive_energy_eV_per_atom": 2.49, "band_gap_eV": 0.0, "states_at_fermi_level_per_eV_per_atom": 0.05, "unenhanced_sommerfeld_coefficient_mJ_per_K2_per_mol_of_atoms": 0.12, "density_g_per_cm3": 7.37, "volume_Å3_per_atom": 28.68, "magnetic_order": "none", "formation_energy_with_spin_orbit_eV_per_atom": -0.384, "band_gap_with_spin_orbit_eV": 0.0, "states_at_fermi_level_with_spin_orbit_per_eV_per_atom": 0.05, "dimensions_of_bonding": 3, "is_polar": false, "nearest_neighbours_Å": {"Zn–Bi": 2.78, "Sr–Bi": 3.38}, "neighbours": {"Sr": "6 Bi at 3.38 Å and 6 Zn at 3.91 Å", "Zn": "4 Bi (3 at 2.78 and 1 at 2.84 Å), 3 Zn at 3.36 Å and 3 Sr at 3.91 Å", "Bi": "4 Zn (3 at 2.78 and 1 at 2.84 Å) and 3 Sr at 3.38 Å"}, "lowest_mixture_of_other_formulas": [{"formula": "SrBi2", "space_group": "P2_1/m", "share_of_atoms": 0.506, "formation_energy_eV_per_atom": -0.726, "structure_is_by_analogy": true}, {"formula": "Sr4Zn51", "space_group": "R-3", "share_of_atoms": 0.431, "formation_energy_eV_per_atom": -0.218, "structure_is_from": "the Materials Project"}, {"formula": "Bi", "share_of_atoms": 0.063}], "energy_above_that_mixture_meV_per_atom": 57}, "structure": {"cell": {"a": 4.609, "c": 7.793}, "sites": [["Sr", "1a", 0, 0, 0], ["Zn", "2d", "1/3", "2/3", 0.3684], ["Bi", "2d", "1/3", "2/3", 0.7328]], "relaxed_in": "r²SCAN+rVV10", "before_relaxation": {"source": "a calculated one from the Open Quantum Materials Database", "space_group": "P-3m1", "cell": {"a": 4.694, "c": 7.83}, "sites": [["Sr", "1a", 0, 0, 0], ["Zn", "2d", "1/3", "2/3", 0.3673], ["Bi", "2d", "1/3", "2/3", 0.7353]]}}, "notes_on_the_results": {"notes": ["The values with spin–orbit coupling rest on a further run, with no atom moved. All the others leave it out. In our tests on four compounds of Pb, formation energies lay 0.12 eV per atom below measured enthalpies on average without the coupling, and 0.03 below with it. The coupling's change in the states at the Fermi level is only rough, above all near a band's edge, since its tetrahedra aren't corrected for the bands' curvature.", "In a separate calculation of its elastic constants at 0 K, a strain lowered the structure's energy, so it came out mechanically unstable. These values are for it undistorted.", "The relaxed crystal is itself among the listed phases, one built by analogy with a form of SrZn₂Sb₂.", "No lower state came from starting with parallel spins.", "It has no gap, as the valence and conduction bands overlap, by at least 0.64 eV.", "With spin–orbit coupling it has no gap, as the valence and conduction bands overlap by at least 0.51 eV. Without it there is none, as they overlap by at least 0.64 eV. The two overlaps come from different k-points, so a change in them needn't all be the coupling's."], "on_the_method": {"known_error": "On compounds with a large volume per atom in our tests, it missed measured formation enthalpies by 0.06 eV per atom and volumes by 1.7% on average. Its competing phases and elements may have used any of our builds. Put on one zero, their energies agreed within 0.13 meV per atom in nine of ten, but about one magnetic run in fifty ended in another state."}}, "run_times": {"relaxation_and_ground_state": ["The learned potential PET-MAD, first guess at the structure, which DFT may not use (5 atoms): 11 s on 4 vCPUs (AMD EPYC).", "r²SCAN+rVV10 single point, 5 runs (5 atoms): from 6 s (288 k-points, light settings) to 11 s (847 k-points) on 4 vCPUs (AMD EPYC), summing to 40 s.", "r²SCAN+rVV10 relaxation (5 atoms, 320 k-points, 5 steps): 8 s on 16 vCPUs (AMD EPYC).", "r²SCAN+rVV10 single point with band energies, 2 runs (5 atoms, 375 k-points): 4 s (bands at 207 k-points) and 9 s (bands at 628 k-points) on 16 vCPUs (AMD EPYC).", "r²SCAN+rVV10 single point with band energies, 2 runs (5 atoms, 375 k-points): 9 s (bands at 13 k-points) and 9 s (bands at 9 k-points) on 4 vCPUs (AMD EPYC).", "r²SCAN+rVV10 single point with density of states (5 atoms, 196 k-points, 1,568-point k-mesh for the density of states): 10 s on 4 vCPUs (AMD EPYC).", "r²SCAN+rVV10+SOC single point with density of states (5 atoms, 196 k-points, 1,568-point k-mesh for the density of states): 15 s on 16 vCPUs (AMD EPYC).", "r²SCAN+rVV10+SOC single point with band energies (5 atoms, 196 k-points, bands at 9 k-points): 5 s on 16 vCPUs (AMD EPYC).", "Together these used 16 vCPU-minutes."]}}